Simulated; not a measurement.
{"formula": "LaMgMnSnO6", "space_group": "Pc", "property": "infrared spectrum", "method": {"name": "r²SCAN+U (U = 1.7 eV on Mn), from the harmonic vibrations at Γ and the Born charges, with those charges from Berry phases, and with the electronic permittivity in HSE06", "program": "dft", "known_error": "In our tests of r²SCAN on 200 measured infrared and Raman lines of 41 crystals, half of the frequencies were within 1.6% and nine in ten within 7%, soft ones worst, but no intensity was compared with a measurement; none of those tests was on a magnet."}, "notes": ["In our tests HSE06's electronic permittivity was 5% below the measured one in MnO, and 7 to 25% below PBEsol+U's in four oxides.", "By symmetry, the optical modes are 28A′ + 29A″, seen in both Raman and infrared spectra.", "Only a few kinds of bond are examined in naming a mode's motion, so it may also stretch others.", "The lines are at their harmonic, transverse frequencies. Stability away from Γ wasn't calculated. Intensities are areas, averaged over directions and for a mole of the formula as it's written. A relative one has the largest as 100. Brackets give the direction of the field that is absorbed. Only the main shares of the kinetic energy are given.", "The values leave out spin–orbit coupling.", "The remaining notes are on the crystal's structure and ground state.", "In our tests on oxides, the gap in r²SCAN with a U missed measured ones by 0.5 eV on average, and was about as often too wide as too narrow.", "r²SCAN+U can choose the wrong magnetic order, or give one to a crystal that really has none."], "structure": {"cell": {"a": 5.31, "b": 5.493, "c": 9.609, "beta": 121.31}, "sites": [["Mg", "2a", 0, 0.1896, 0], ["La", "2a", 0.4451, 0.289, 0.4916], ["Mn", "2a", 0.2043, 0.2499, 0.7429], ["Sn", "2a", 0.7152, 0.2496, 0.2429], ["O", "2a", 0.0621, 0.0136, 0.308], ["O", "2a", 0.3404, 0.458, 0.1854], ["O", "2a", 0.4063, 0.0249, 0.6757], ["O", "2a", 0.6342, 0.2848, 1.0127], ["O", "2a", 0.8585, 0.1894, 0.4822], ["O", "2a", 0.9869, 0.4414, 0.8184]], "relaxed_in": "r²SCAN+U (U = 1.7 eV on Mn)", "starting_structure": "a guess, made by putting other elements into a known structure and scaling its cell"}, "values": {"infrared_active_lines": 57, "strongest_line_cm-1": 424, "its_intensity_km_per_mol": 954, "total_intensity_km_per_mol": 8599, "highest_polar_longitudinal_frequency_cm-1": 756, "lines": [{"frequency_cm-1": 93, "symmetry": "A′ (⊥ b)", "relative_intensity": 0, "raman_active": true, "kinetic_energy": "La 74%"}, {"frequency_cm-1": 101, "symmetry": "A″ (∥ b)", "relative_intensity": 0, "raman_active": true, "kinetic_energy": "La 51%, Sn 26%, O 15%"}, {"frequency_cm-1": 111, "symmetry": "A′ (⊥ b)", "relative_intensity": 7, "raman_active": true, "kinetic_energy": "O 44%, Sn 31%"}, {"frequency_cm-1": 117, "symmetry": "A″ (∥ b)", "relative_intensity": 0, "raman_active": true, "kinetic_energy": "La 79%"}, {"frequency_cm-1": 138, "symmetry": "A″ (∥ b)", "relative_intensity": 3, "raman_active": true, "kinetic_energy": "Mn 38%, La 21%, O 20%"}, {"frequency_cm-1": 140, "symmetry": "A′ (⊥ b)", "relative_intensity": 8, "raman_active": true, "kinetic_energy": "O 50%, Mg 20%, La 15%"}, {"frequency_cm-1": 151, "symmetry": "A″ (∥ b)", "relative_intensity": 2, "raman_active": true, "kinetic_energy": "O 38%, Sn 31%, La 20%"}, {"frequency_cm-1": 156, "symmetry": "A″ (∥ b)", "relative_intensity": 8, "raman_active": true, "kinetic_energy": "La 43%, O 33%, Sn 19%"}, {"frequency_cm-1": 158, "symmetry": "A′ (⊥ b)", "relative_intensity": 10, "raman_active": true, "kinetic_energy": "La 50%, O 19%, Mg 17%"}, {"frequency_cm-1": 171, "symmetry": "A″ (∥ b)", "relative_intensity": 7, "raman_active": true, "kinetic_energy": "O 32%, Mn 30%, La 23%"}, {"frequency_cm-1": 171, "symmetry": "A′ (⊥ b)", "relative_intensity": 3, "raman_active": true, "kinetic_energy": "Mn 37%, Mg 25%, O 17%"}, {"frequency_cm-1": 180, "symmetry": "A′ (⊥ b)", "relative_intensity": 25, "raman_active": true, "kinetic_energy": "La 49%, Sn 20%"}, {"frequency_cm-1": 187, "symmetry": "A″ (∥ b)", "relative_intensity": 0, "raman_active": true, "kinetic_energy": "Sn 61%, Mn 27%"}, {"frequency_cm-1": 190, "symmetry": "A′ (⊥ b)", "relative_intensity": 34, "raman_active": true, "kinetic_energy": "O 41%, Mg 22%, Sn 18%"}, {"frequency_cm-1": 197, "symmetry": "A″ (∥ b)", "relative_intensity": 4, "raman_active": true, "kinetic_energy": "O 43%, Mg 40%"}, {"frequency_cm-1": 210, "symmetry": "A′ (⊥ b)", "relative_intensity": 0, "raman_active": true, "kinetic_energy": "Mg 53%, Mn 26%"}, {"frequency_cm-1": 217, "symmetry": "A″ (∥ b)", "relative_intensity": 0, "raman_active": true, "kinetic_energy": "Mg 49%, O 42%"}, {"frequency_cm-1": 231, "symmetry": "A″ (∥ b)", "relative_intensity": 1, "raman_active": true, "kinetic_energy": "Mg 53%, O 28%"}, {"frequency_cm-1": 232, "symmetry": "A′ (⊥ b)", "relative_intensity": 5, "raman_active": true, "kinetic_energy": "O 79%, Mg 16%"}, {"frequency_cm-1": 248, "symmetry": "A″ (∥ b)", "relative_intensity": 39, "raman_active": true, "kinetic_energy": "O 54%, Mg 35%"}, {"frequency_cm-1": 262, "symmetry": "A′ (⊥ b)", "relative_intensity": 8, "raman_active": true, "kinetic_energy": "O 35%, Mg 29%, Sn 27%"}, {"frequency_cm-1": 265, "symmetry": "A″ (∥ b)", "relative_intensity": 59, "raman_active": true, "kinetic_energy": "O 65%, Sn 23%"}, {"frequency_cm-1": 269, "symmetry": "A″ (∥ b)", "relative_intensity": 1, "raman_active": true, "kinetic_energy": "O 78%"}, {"frequency_cm-1": 274, "symmetry": "A′ (⊥ b)", "relative_intensity": 43, "raman_active": true, "kinetic_energy": "O 45%, Sn 30%, Mn 18%"}, {"frequency_cm-1": 285, "symmetry": "A′ (⊥ b)", "relative_intensity": 21, "raman_active": true, "kinetic_energy": "O 46%, Mg 37%"}, {"frequency_cm-1": 294, "symmetry": "A′ (⊥ b)", "relative_intensity": 57, "raman_active": true, "kinetic_energy": "O 71%"}, {"frequency_cm-1": 295, "symmetry": "A″ (∥ b)", "relative_intensity": 18, "raman_active": true, "kinetic_energy": "O 59%, Sn 18%"}, {"frequency_cm-1": 310, "symmetry": "A″ (∥ b)", "relative_intensity": 2, "raman_active": true, "kinetic_energy": "O 86%"}, {"frequency_cm-1": 314, "symmetry": "A′ (⊥ b)", "relative_intensity": 56, "raman_active": true, "kinetic_energy": "O 70%"}, {"frequency_cm-1": 327, "symmetry": "A′ (⊥ b)", "relative_intensity": 5, "raman_active": true, "kinetic_energy": "O 75%, Mn 20%"}, {"frequency_cm-1": 342, "symmetry": "A″ (∥ b)", "relative_intensity": 5, "raman_active": true, "kinetic_energy": "O 71%"}, {"frequency_cm-1": 345, "symmetry": "A′ (⊥ b)", "relative_intensity": 10, "raman_active": true, "kinetic_energy": "O 58%, Mn 25%"}, {"frequency_cm-1": 356, "symmetry": "A″ (∥ b)", "relative_intensity": 5, "raman_active": true, "kinetic_energy": "O 61%, Mn 27%"}, {"frequency_cm-1": 359, "symmetry": "A″ (∥ b)", "relative_intensity": 6, "raman_active": true, "kinetic_energy": "O 32%, Mn 31%, Mg 28%"}, {"frequency_cm-1": 363, "symmetry": "A′ (⊥ b)", "relative_intensity": 1, "raman_active": true, "kinetic_energy": "O 89%"}, {"frequency_cm-1": 385, "symmetry": "A″ (∥ b)", "relative_intensity": 2, "raman_active": true, "kinetic_energy": "O 79%"}, {"frequency_cm-1": 396, "symmetry": "A″ (∥ b)", "relative_intensity": 51, "raman_active": true, "kinetic_energy": "O 88%"}, {"frequency_cm-1": 402, "symmetry": "A′ (⊥ b)", "relative_intensity": 7, "raman_active": true, "kinetic_energy": "O 58%, Mn 23%"}, {"frequency_cm-1": 411, "symmetry": "A′ (⊥ b)", "relative_intensity": 42, "raman_active": true, "kinetic_energy": "O 80%, Mn 16%"}, {"frequency_cm-1": 424, "symmetry": "A′ (⊥ b)", "relative_intensity": 100, "raman_active": true, "kinetic_energy": "O 86%"}, {"frequency_cm-1": 439, "symmetry": "A″ (∥ b)", "relative_intensity": 0, "raman_active": true, "kinetic_energy": "O 94%"}, {"frequency_cm-1": 444, "symmetry": "A′ (⊥ b)", "relative_intensity": 5, "raman_active": true, "kinetic_energy": "O 94%"}, {"frequency_cm-1": 460, "symmetry": "A′ (⊥ b)", "relative_intensity": 4, "raman_active": true, "kinetic_energy": "O 97%"}, {"frequency_cm-1": 477, "symmetry": "A″ (∥ b)", "relative_intensity": 1, "raman_active": true, "kinetic_energy": "O 95%"}, {"frequency_cm-1": 487, "symmetry": "A″ (∥ b)", "relative_intensity": 4, "raman_active": true, "kinetic_energy": "O 93%"}, {"frequency_cm-1": 489, "symmetry": "A′ (⊥ b)", "relative_intensity": 4, "raman_active": true, "kinetic_energy": "O 99%"}, {"frequency_cm-1": 502, "symmetry": "A′ (⊥ b)", "relative_intensity": 12, "raman_active": true, "kinetic_energy": "O 99%"}, {"frequency_cm-1": 521, "symmetry": "A″ (∥ b)", "relative_intensity": 5, "raman_active": true, "kinetic_energy": "O 96%"}, {"frequency_cm-1": 553, "symmetry": "A′ (⊥ b)", "relative_intensity": 37, "raman_active": true, "kinetic_energy": "O 90%"}, {"frequency_cm-1": 559, "symmetry": "A″ (∥ b)", "relative_intensity": 10, "raman_active": true, "kinetic_energy": "O 81%"}, {"frequency_cm-1": 571, "symmetry": "A′ (⊥ b)", "relative_intensity": 14, "raman_active": true, "kinetic_energy": "O 90%", "motion": "stretches Mn–O"}, {"frequency_cm-1": 575, "symmetry": "A″ (∥ b)", "relative_intensity": 76, "raman_active": true, "kinetic_energy": "O 92%", "motion": "stretches Mn–O"}, {"frequency_cm-1": 599, "symmetry": "A″ (∥ b)", "relative_intensity": 0, "raman_active": true, "kinetic_energy": "O 94%"}, {"frequency_cm-1": 622, "symmetry": "A″ (∥ b)", "relative_intensity": 10, "raman_active": true, "kinetic_energy": "O 91%", "motion": "stretches Mn–O"}, {"frequency_cm-1": 631, "symmetry": "A′ (⊥ b)", "relative_intensity": 48, "raman_active": true, "kinetic_energy": "O 94%", "motion": "stretches Mn–O"}, {"frequency_cm-1": 707, "symmetry": "A′ (⊥ b)", "relative_intensity": 3, "raman_active": true, "kinetic_energy": "O 98%", "motion": "stretches Mn–O"}, {"frequency_cm-1": 712, "symmetry": "A″ (∥ b)", "relative_intensity": 15, "raman_active": true, "kinetic_energy": "O 98%", "motion": "stretches Mn–O"}]}, "ground_state": {"method": "r²SCAN+U", "program": "dft", "energy_above_hull_meV_per_atom": 127, "magnetic_order": "antiferromagnetic"}, "notes_on_the_results": {"notes": ["The Born charges, as means over directions and each element's atoms, are 2.23 for Mg, 4.20 for La, 3.29 for Mn, 4.39 for Sn and −2.35 for O. A line's dipole needn't follow from the mean Born charges, since their principal values run from −3.52 to −1.47 for O."]}, "run_times": {"this_property": ["r²SCAN+U finite-difference Γ-point phonons with their ground state (20 atoms, 75 k-points, spin-polarised): 43 min on 16 vCPUs (Intel Xeon).", "r²SCAN+U single point with Berry-phase polarisation, 61 runs (20 atoms, 144 k-points, spin-polarised): 21 to 97 s each on 16 vCPUs, summing to 49 min.", "HSE06 single point (20 atoms, 24 k-points, spin-polarised): 6.3 min on 16 vCPUs (Intel Xeon).", "HSE06 DFPT permittivity and Born charges with their ground state (20 atoms, 24 k-points, further k-points of its own for the field's response, spin-polarised): 3.4 min on 32 vCPUs (AMD EPYC).", "Together these used 28 vCPU-hours."]}}